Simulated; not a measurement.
{"formula": "C12H12CdI2N2", "space_group": "C2/c", "property": "Bader charges", "method": {"name": "r²SCAN+rVV10, with Bader's analysis of the density", "program": "our DFT code", "known_error": "In our tests on over 100 crystals, our DFT code's and VASP's mean charges of an element differed by 0.01 e in the median, and by about 0.3 e at most, in perchlorates, where our DFT code's match a calculation with all the electrons."}, "notes": ["Sites are numbered by element in the order of the structure's list, and are given only where an element's atoms differ by 0.05 e or more.", "A Bader charge is not an oxidation state: in a salt it's usually smaller, and in an alloy it also counts how the atoms share the space.", "Our own script averages the atoms' charges, and gives any maximum of the density on a bond between two like atoms of a non-metal or metalloid to those atoms.", "The values leave out spin–orbit coupling.", "The remaining notes are on the crystal's structure and ground state.", "The gap in r²SCAN+rVV10 is typically 20 to 30% too narrow, by our tests.", "With spin–orbit coupling a gap in r²SCAN+rVV10 is usually too narrow, so it needn't be nearer the real one than the gap without."], "values": {"mean_charges_e": {"N": -1.34, "H": 0.06, "Cd": 1.03, "C": 0.17, "I": -0.55}, "charges_of_unlike_sites_e": {"H1": 0.09, "H2": 0.09, "H3": 0.07, "H4": 0.04, "H5": 0.05, "H6": 0.02, "C1": 0.55, "C2": -0.02, "C3": 0.55, "C4": -0.04, "C5": 0.01, "C6": -0.02}, "mean_basin_volumes_Å3": {"N": 13.7, "H": 6.9, "Cd": 17.9, "C": 9.8, "I": 49.6}}, "structure": {"cell": {"a": 18.161, "b": 10.051, "c": 7.791, "beta": 99.37}, "sites": [["N", "8f", 0.0624, 0.2339, 0.3724], ["H", "8f", 0.0446, 0.0986, 0.8456], ["H", "8f", 0.1431, 0.3389, 0.5318], ["H", "8f", 0.1561, 0.0866, 0.0674], ["H", "8f", 0.2183, 0.1149, 0.8298], ["H", "8f", 0.2264, 0.4265, 0.3271], ["H", "8f", 0.2511, 0.2423, 0.7069], ["Cd", "4e", 0, 0.4242, 0.25], ["C", "8f", 0.0338, 0.1154, 0.3172], ["C", "8f", 0.0672, 0.002, 0.8869], ["C", "8f", 0.1234, 0.2397, 0.4929], ["C", "8f", 0.1305, 0.0048, 0.5123], ["C", "8f", 0.161, 0.1279, 0.5675], ["C", "8f", 0.2297, 0.1407, 0.7004], ["I", "8f", 0.0973, 0.3875, 0.9529]], "relaxed_in": "r²SCAN+rVV10", "starting_structure": "a measured one from the Crystallography Open Database"}, "ground_state": {"method": "r²SCAN+rVV10", "program": "our DFT code", "energy_above_hull_meV_per_atom": 145, "magnetic_order": "none"}, "run_times": {"this_property": ["Our DFT code, r²SCAN+rVV10 single point with Bader charges (58 atoms, 60 k-points): 36 s on 16 vCPUs (AMD EPYC)."]}}